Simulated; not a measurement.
{"formula": "WB", "space_group": "I4_1/amd", "property": "relaxed structure and ground state", "method": {"name": "r²SCANh", "program": "dft", "in_general": "The crystal is relaxed with density functional theory in a plane-wave PAW code, using r²SCANh, a hybrid of r²SCAN with a tenth of exact exchange, with spin. DFT starts from a learned potential's guess (PET-MAD or PET-OMat) where that lies near the starting structure, and from the starting structure too where the guess goes far. A few collinear magnetic orders are tried wherever a moment survives, and the relaxation keeps the starting symmetry unless such an order lowers it. All this is at 0 K, for perfectly ordered crystals, without zero-point energy, spin–orbit coupling, a Hubbard U or long-range dispersion forces. Here r²SCAN relaxes each crystal first and searches its magnetic orders. r²SCANh then relaxes it again on a coarser k-mesh, and its energy is corrected to the usual mesh by the change that r²SCAN shows between the two. That leaves an error of about 2 meV per atom in an insulator, and up to 20 in a metal. Where both functionals give a crystal no moments and a gap of over 0.15 eV, and r²SCAN shows that the coarser mesh displaces its structure, that is corrected in the same way."}, "notes": ["r²SCANh began from r²SCAN's result, and ran on a coarser k-mesh. Its energy is corrected to the usual mesh by the change that r²SCAN shows between the two, which in a metal leaves it uncertain by 5 to 20 meV per atom."], "structure": {"origin_choice": 2, "cell": {"a": 3.121, "c": 16.885}, "sites": [["W", "8e", 0, 0.25, 0.0718], ["B", "8e", 0, 0.25, 0.2187]], "relaxed_in": "r²SCANh", "starting_structure": "a measured one from the Crystallography Open Database", "before_relaxation": {"space_group": "I4_1/amd", "origin_choice": 2, "cell": {"a": 3.115, "c": 16.93}, "sites": [["W", "8e", 0, 0.25, 0.072], ["B", "8e", 0, 0.25, 0.227]]}}, "values": {"volume_Å3_per_atom": 10.28, "density_g_per_cm3": 15.72, "formation_energy_eV_per_atom": -0.386, "band_gap_eV": 0.0, "magnetic_order": "none"}, "measured": ["Measured at an unlisted temperature: a = 3.115 Å and c = 16.930 Å (Wyckoff, Crystal Structures, volume 1, 1963; COD 9008954). The relaxed volume is 0.1% larger. In the measured cell, the relaxed fractional coordinates put every atom within 0.15 Å of its measured place. One B atom's 2 nearest B in the measured crystal lie at a mean of 1.74 Å, and in the relaxed one the same atoms lie at a mean of 1.88 Å. Either the calculation or the measurement may be at fault, since published coordinates are often much less sure than the cell."], "notes_on_the_results": {"notes": ["Relaxed WB: space group I4_1/amd, 8 atoms in the primitive cell, 10.28 Å³ per atom, 15.72 g/cm³", "Neighbours: W has 7 B (4 at 2.31, 2 at 2.34 and 1 at 2.48 Å) and 10 W (4 at 2.85, 2 at 2.88 and 4 at 3.12 Å). B has 2 B at 1.88 Å (112° apart) and 7 W (4 at 2.31, 2 at 2.34 and 1 at 2.48 Å).", "Formation energy: −0.386 eV per atom, from bcc W (space group Im-3m) and α-rhombohedral B (space group R-3m).", "Magnetism: no moments. No lower state with moments came from a search in r²SCAN, or from a start with high spins in r²SCANh.", "r²SCAN had relaxed the crystal to 10.34 Å³ per atom.", "Band gap (r²SCANh): none, so it is a metal."]}, "run_times": {"this_calculation": ["r²SCAN single point, 7 runs (8 atoms): from 5 s (144 k-points) to 9 s (1,024 k-points) on 4 vCPUs, summing to 49 s.", "r²SCAN relaxation (8 atoms, 576 k-points, 6 steps): 10 s on 4 vCPUs (AMD EPYC).", "r²SCANh single point, 3 runs (8 atoms, 144 k-points): from 11 min to 39 min (spin-polarised) on 16 vCPUs (Intel Xeon), summing to 73 min.", "r²SCANh relaxation (8 atoms, 144 k-points, 5 steps): 47 min on 16 vCPUs (Intel Xeon).", "Together these used 32 vCPU-hours."]}}